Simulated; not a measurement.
{"formula": "BaSnF4", "space_group": "P4/nmm", "property": "point defect", "of": {"defect": "Mn on Sn's site"}, "method": {"name": "r²SCAN+rVV10 supercell at one k-point, searched from several starting structures in PBEsol, corrected for its size, and set against HSE06's band edges", "program": "VASP 6.6.1, with our DFT code for the band edges and the permittivity, and pydefect 0.10.1 for the correction", "known_error": "Twenty-nine levels of Ti to Cu, nearly all in tetrahedral semiconductors, were 0.2 eV from measured ones on average, but both in gaps of over 3.5 eV were 0.8 too high; formation energies were 0.5 eV off for Schottky and Frenkel pairs, nearly all in halides, and a like calculation of neutral oxygen vacancies was 0.8 eV off."}, "notes": ["Charges from +3 to −3 were calculated, in a supercell of 60 atoms whose images lie 9.6 Å apart. There, at one mean-value k-point, away from Γ, VASP relaxed 35 defect structures with PBEsol, and then, with r²SCAN+rVV10, the best at each charge that the defect held. A relaxation stops, often at its first step in the second functional, once it is predicted to gain under 4 meV more in the first or 8 meV in the second, and that gain is counted. One that runs out of steps may have up to 50 meV left. The size correction (after Kumagai and Oba) uses a static permittivity of 8 to 34 by axis.", "Only the nearest neighbours are listed, so longer bonds may be left out.", "The remaining notes are on the crystal's structure and ground state.", "The gap of a halide in r²SCAN+rVV10 is typically 25 to 35% too narrow, by our tests."], "caution": "Some of these results are doubtful; see the notes after them.", "structure": {"origin_choice": 2, "cell": {"a": 4.307, "c": 10.822}, "sites": [["Ba", "2c", 0.25, 0.25, 0.1367], ["Sn", "2c", 0.25, 0.25, 0.6199], ["F", "2a", 0.75, 0.25, 0], ["F", "2c", 0.25, 0.25, 0.8116], ["F", "4f", 0.75, 0.25, 0.3186]], "relaxed_in": "r²SCAN+rVV10", "starting_structure": "a calculated one from the Materials Project"}, "values": {"stable_charges": null, "transition_levels": null, "formation_energy_with_fermi_level_at_valence_band_top_eV": null, "formation_energy_with_fermi_level_in_mid_gap_eV": null}, "ground_state": {"method": "r²SCAN+rVV10", "program": "our DFT code", "energy_above_hull_meV_per_atom": 0, "magnetic_order": "none"}, "notes_on_the_results": {"notes": ["The band edges are HSE06's, by our DFT code, 4.4 eV apart. Aligned by the mean electrostatic potential, HSE06's valence-band top lies 0.43 eV below r²SCAN+rVV10's, and its conduction-band bottom 0.19 eV above r²SCAN+rVV10's, whose gap is 3.78 eV with the supercell's settings. These values leave out spin–orbit coupling, which narrows the ground state's gap by 0.02 eV. Unless it is said below, a deep level stays put while those edges move, so its depth changes by that edge's shift.", "The defect's levels aren't settled, since at a charge of +3, +2, −2 and −3 the whole cell rearranged. Started from the same rearrangement, the perfect supercell gains nothing that matters in PBEsol, so the rearrangement is the defect's own, and reaches too far for this cell.", "The study goes on without counting those runs of the defect, so none of the numbers below is settled. That leaves no calculated state at a charge of +3, −2 and −3, though one there may be stable. It may lie far lower, so any formation energy below may be far too high, and any charge beyond those that were calculated is a guess. As the Fermi level rises through the gap, the defect's charge goes from +2 to +1, then 0, then −1. (+2/+1) lies 0.97 eV above the valence-band top and 3.43 eV below the conduction-band bottom. (+1/0) lies 1.36 eV above the valence-band top and 3.04 eV below the conduction-band bottom. (0/−1) lies 4.00 eV above the valence-band top and 0.41 eV below the conduction-band bottom.", "At a charge of +2, with three unpaired electrons and 80% of the atoms' spin on one Mn, it has 5 F at 1.85 to 1.98 Å, where Sn had 5 F at 2.07 to 2.25 Å, and one F atom has moved 1.3 Å off its site. At a charge of +1, with four unpaired electrons and 95% of the atoms' spin on one Mn, it has 5 F at 1.85 to 1.97 Å, where Sn had 5 F at 2.07 to 2.25 Å, and lies 0.4 Å off the site. At a charge of 0, with five unpaired electrons and 96% of the atoms' spin on one Mn, it has 5 F at 2.01 to 2.05 Å, where Sn had 5 F at 2.07 to 2.25 Å, and lies 0.4 Å off the site. At a charge of −1, with four unpaired electrons and 93% of the atoms' spin on one Mn, it has 5 F at 2.08 to 2.12 Å, where Sn had 5 F at 2.07 to 2.25 Å, and lies 0.3 Å off the site.", "Formation energy, not settled: 0.40 eV with the Fermi level in mid-gap (−1.93 eV at the valence-band top and 0.00 eV at the conduction-band bottom), under the conditions of growth that favour the defect most, with chemical potentials, counted from the elements at 0 K, of −1.14 eV for Mn and 0.00 eV for Sn, in equilibrium with solid BaMnF₄ from the Materials Project. Where the energy is below zero, the defect would form until it had moved the Fermi level.", "At a charge of +1 the defect can capture an electron from the conduction-band bottom, which frees 3.04 eV. Its luminescence isn't settled, since its levels aren't, so these numbers are only for information. The atoms then move, by 3.7 amu^½ Å in mass-weighted distance, and give 1.90 eV to phonons, so the emission peaks at 1.14 eV. Of that relaxation, 0.53 eV is the correction for the cell's size, mostly for the ions' polarisation beyond it. The motion and its forces are only those within the cell. By the forces that set off that motion, the phonons' mean energy is 54 meV, and so the Huang–Rhys factor is 35. That makes the band 0.75 eV wide at half its height in the cold, and 0.85 eV at 300 K. The two states' parabolas cross 0.17 eV up, which is the classical barrier to capture without light. Any error in HSE06's gap passes into these energies.", "At a charge of +3, +2, −2 and −3 at least one starting structure didn't settle, or rearranged the whole cell, and is left out. Where Mn has a partly filled d or f shell, its levels are less sure, since r²SCAN misplaces such a shell.", "These further numbers aren't settled. States at a charge of +3, +2, −2 and −3 aren't counted, since the whole cell rearranged. If they are counted, then by r²SCAN+rVV10's own states, at +3, +2, +1, 0, −1, −2 and −3, (+2/0) lies 1.72 eV above the valence-band top, (0/−2) lies 0.81 eV below the conduction-band bottom, (−2/−3) lies 0.44 eV below the conduction-band bottom and the uncounted state at a charge of +3 misses being stable by 1.51 eV."]}, "run_times": {"this_property": ["Our DFT code, r²SCAN single point, 2 runs (12 atoms): 11 s (64 k-points) and 20 s (196 k-points) on 4 vCPUs (AMD EPYC).", "Our DFT code, r²SCAN single point with band energies, 5 runs (12 atoms): from 8 s (64 k-points, bands at 4 k-points) to 13 s (64 k-points, bands at 42 k-points) on 4 vCPUs (AMD EPYC), summing to 50 s.", "Our DFT code, HSE06 single point with band energies (12 atoms, 36 k-points, bands at 3 k-points): 40 s on 16 vCPUs (AMD EPYC).", "Our DFT code, r²SCAN DFPT Γ-point phonons, permittivity and Born charges with their ground state (12 atoms, 64 k-points, further k-points of its own for the field's response): 21 s on 16 vCPUs (AMD EPYC).", "pydefect, finite-size charge corrections, 39 runs: 2 to 3 s each on 4 vCPUs (AMD EPYC), summing to 1.8 min.", "Its runs, timed or not, include those on the perfect crystal, and any on an element, but not those behind its hull of competing phases."]}}